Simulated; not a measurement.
{"formula": "Li3PdPu2Se6", "space_group": "C2/m", "property": "Bader charges", "method": {"name": "r²SCAN, with Bader's analysis of the density", "program": "our DFT code", "known_error": "In our tests on over 100 crystals, our DFT code's and VASP's mean charges of an element differed by 0.01 e in the median, and by about 0.3 e at most, in perchlorates, where our DFT code's match a calculation with all the electrons."}, "notes": ["Sites are numbered by element in the order of the structure's list, and are given only where an element's atoms differ by 0.05 e or more.", "A Bader charge is not an oxidation state: in a salt it's usually smaller, and in an alloy it also counts how the atoms share the space.", "Our own script averages the atoms' charges, and gives any maximum of the density on a bond between two like atoms of a non-metal or metalloid to those atoms.", "Electrons between the atoms, as in an electride, count as an atom's unless the density has a maximum there.", "The values leave out spin–orbit coupling.", "The remaining notes are on the crystal's structure and ground state.", "A partly filled 5f shell has several states in r²SCAN, and a calculation can end in one that is up to 0.1 eV per atom above the lowest, with another gap and another ranking of the magnetic orders.", "r²SCAN puts the filled 5f levels of plutonium too high and the empty ones too low, which can close a gap.", "r²SCAN can give a metal moments that are too large, or that the real one lacks, and can choose the wrong order."], "caution": "The crystal's structure or ground state is in some doubt; see the notes after the results.", "values": {"mean_charges_e": {"Li": 0.9, "Pd": 0.36, "Pu": 1.72, "Se": -1.08}, "charges_of_unlike_sites_e": {"Se1": -1.02, "Se2": -1.12}, "mean_basin_volumes_Å3": {"Li": 4.0, "Pd": 17.1, "Pu": 21.0, "Se": 32.9}}, "structure": {"cell": {"a": 6.98, "b": 11.943, "c": 6.825, "beta": 109.34}, "sites": [["Li", "2a", 0, 0, 0], ["Li", "4g", 0, 0.3441, 0], ["Pd", "2d", 0, 0.5, 0.5], ["Pu", "4h", 0, 0.1713, 0.5], ["Se", "4i", 0.2791, 0, 0.7311], ["Se", "8j", 0.2445, 0.3449, 0.7599]], "relaxed_in": "r²SCAN", "starting_structure": "a calculated one from the Alexandria database"}, "ground_state": {"method": "r²SCAN", "program": "our DFT code", "energy_above_hull_meV_per_atom": 75, "magnetic_order": "antiferromagnetic"}, "notes_on_the_results": {"notes": ["The remaining notes are on the crystal's structure and ground state.", "The ground state's moments on plutonium are the spins alone, without the orbital moments that spin–orbit coupling brings. The real moments on plutonium, and their order, may be quite different, or they may vanish.", "The ground state's bands, in r²SCAN, touch or overlap only slightly, and that functional can close a real gap.", "Spin–orbit coupling takes the ground state's density of states at the Fermi level from 0.13 to 0.33 per eV per atom."]}, "run_times": {"this_property": ["Our DFT code, r²SCAN single point with Bader charges (24 atoms, 189 k-points, spin-polarised): 4.2 min on 16 vCPUs (Intel Xeon)."]}}